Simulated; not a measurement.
{"formula": "Ga3AlP4", "space_group": "P-43m", "property": "a dopant's or impurity's charge states, levels and formation energy", "of": {"defect": "Be on Ga's site"}, "series": ["Guests on Ga's site in Ga3AlP4 (P-43m)", "Be on Ga's site in different crystals"], "results": {"r²SCAN": {"method": {"name": "r²SCAN supercell at one k-point, searched from several starting structures in PBEsol, corrected for its size, and set against HSE06's band edges, with the energies of the states that are stable or nearly so from a larger supercell of 96 atoms", "program": "VASP 6.6.1 for the supercells and the alignment of the band edges, and our DFT code for the host's permittivities, gap in HSE06 and competing phases, with our own scripts for the search, the relaxations and the size correction", "known_error": "As it's run here, 23 levels of single acceptors were 0.20 eV from measured ones on average, or 48% of their mean depth, and mostly too deep. It gave no value for 1 more, which may be the harder ones. The tests of the method as it's run here weren't blind: the calculation, and our rules for which values count, were refined after results on those cases had been seen, though nothing was fitted to them. With earlier builds and no larger supercell, a blind test missed our pass mark on 15 acceptors, whose depths were 0.20 eV from measured ones on average (75% of the mean depth), and mostly too large. Formation energies were checked only for 8 interstitial 3d metals in Si, and were 0.43 eV (16%) from measured ones on average, and mostly too low.", "formation_energies": "They are VASP's, all lowered by 0.01 eV, which is our DFT code's difference from it on single points at a charge of −1, each with its own elements. That is because VASP's PAW files here are lighter."}, "values": {"host_band_gap_in_HSE06_eV": 2.29, "stable_charges": [0, -1], "transition_levels": [{"charges": "0/-1", "rests_on": "a hydrogen-like model with r²SCAN's band mass", "above_valence_band_eV": 0.08, "below_conduction_band_eV": 2.21, "kind": "shallow acceptor"}], "formation_energy_with_fermi_level_at_valence_band_top_eV": {"0": 1.05, "-1": 1.13}, "formation_energy_with_fermi_level_in_mid_gap_eV": -0.02, "growth_for_these_energies": {"favours_the_defect": "most", "chemical_potentials_from_elements_at_0_K_eV": {"Be": -0.23, "Ga": -0.56}, "in_equilibrium_with": ["solid Be₃P₂ (structure by analogy)", "solid BeP₂ from the Materials Project", "solid GaP from the Materials Project"]}}, "bader_charges": {"method": "Bader's partition of r²SCAN's density in our DFT code, on VASP's structures and spins, in units of e. They are usually much smaller than formal charges.", "by_the_cell's_charge": {"−1": {"guest": 1.61, "atom_that_it_replaces": 0.92, "nearest_neighbours": [{"element": "P", "count": 4, "mean_charge": -1.49, "in_the_perfect_crystal": -1.24}]}}}, "second_code": {"method": "Our DFT code repeated the stable states in r²SCAN as single points on VASP's structures and spins, with its own PAW files and its own energies of the elements. It then searched each for a lower electronic state, with the spin free and the atoms held. The structures, the band edges, any change in a larger supercell and any hydrogen-like estimate are taken from the first calculation, so those aren't checked.", "formation_energy_from_the_elements_in_mid_gap": {"VASP_eV": 0.33, "dft_eV": 0.32, "difference_as_percent": -1.5}, "search_by_charge": {"−1": "It found no state more than 0.05 eV lower."}}}, "HSE06": {"method": {"name": "HSE06 supercell at one k-point, with the atoms relaxed from where r²SCAN left them after a search in PBEsol, and corrected for its size, with r²SCAN's changes of energy in a larger supercell of 96 atoms", "program": "Our DFT code, after the semilocal runs in VASP 6.6.1, with our own scripts for the search, the relaxations and the size correction", "known_error": "As it's run here, 22 levels of single acceptors were 0.12 eV from measured ones on average, or 29% of their mean depth. It gave no value for 2 more, which may be the harder ones. The tests of the method as it's run here weren't blind: the calculation, and our rules for which values count, were refined after results on those cases had been seen, though nothing was fitted to them."}, "values": {"host_band_gap_eV": 2.29, "stable_charges": [0, -1], "transition_levels": [{"charges": "0/-1", "rests_on": "a hydrogen-like model with r²SCAN's band mass", "above_valence_band_eV": 0.08, "below_conduction_band_eV": 2.21, "kind": "shallow acceptor"}]}}, "DD-RSH-CAM": {"method": {"name": "DD-RSH-CAM supercell at one k-point, with the atoms relaxed from where r²SCAN left them after a search in PBEsol, and corrected for its size, with r²SCAN's changes of energy in a larger supercell of 96 atoms", "program": "Our DFT code, after the semilocal runs in VASP 6.6.1, with our own scripts for the search, the relaxations and the size correction", "known_error": "As it's run here, 20 levels of single acceptors were 0.53 eV from measured ones on average, or 122% of their mean depth, and mostly too deep. We count that as a miss. It gave no value for 4 more, which may be the harder ones. The tests of the method as it's run here weren't blind: the calculation, and our rules for which values count, were refined after results on those cases had been seen, though nothing was fitted to them."}, "values": {"host_band_gap_eV": 2.37, "stable_charges": [0, -1], "transition_levels": [{"charges": "0/-1", "rests_on": "a hydrogen-like model with r²SCAN's band mass", "above_valence_band_eV": 0.08, "below_conduction_band_eV": 2.3, "kind": "shallow acceptor"}]}}}, "agreement": "The functionals r²SCAN, HSE06 and DD-RSH-CAM agree that this defect can turn negative (an acceptor level), and that it is stable at a charge of 0 and −1. A level counts here however deep it is, and needn't dope the crystal. The one level that can be compared is (0/−1): r²SCAN, HSE06 and DD-RSH-CAM make it shallow by the same hydrogen-like model, and differ by under 1% of the gap. These results aren't independent: the hybrids start from r²SCAN's structures and spins, or from each other's, and try no other charge, and r²SCAN takes HSE06's band edges.", "formation_energy_from_the_elements_in_mid_gap": {"about": "The guest comes from its element at 0 K, and any atom that it replaces returns to its own, so no compound limits their chemical potentials. The Fermi level is in the middle of HSE06's gap, and each method has its own lowest charge there. The elements have r²SCAN's structures and magnetic orders in each method, but for weak moments and moves worth under 0.05 eV, and any change that r²SCAN found in a larger supercell is added in each. Unless it's noted otherwise, the r²SCAN and rev-vdW-DF2 values are VASP's, shifted by our DFT code's difference from it on single points in r²SCAN. The HSE06 value comes from the same code and supercells as its levels, with no dispersion forces. The rev-vdW-DF2 value comes from single points in VASP on r²SCAN's structures and spins, at each charge within 0.5 eV of the lowest in r²SCAN. HSE06's and rev-vdW-DF2's formation energies haven't been checked against measurements.", "r²SCAN": {"program": "VASP, shifted towards our DFT code", "charge": -1, "energy_eV": 0.32}, "HSE06": {"program": "our DFT code", "charge": -1, "energy_eV": 0.33, "by_charge_with_fermi_level_at_valence_band_top_eV": {"−1": 1.47}}, "rev-vdW-DF2": {"program": "VASP, shifted towards our DFT code", "charge": -1, "energy_eV": 0.03}, "agreement": {"on_the_sign": "too near zero to tell", "spread_eV": 0.3, "spread_as_percent_of_the_mean_size": 132}}, "explaining_quantities": {"about": "These are for the first supercell, and the charges that came out stable, except those whose energy is only an estimate. Each functional relaxes from the last one's structure, and stops once it's predicted to gain under 8 meV more (16 in r²SCAN, after its first step), so distances may be a few hundredths of an Å off its own minimum, or still the last one's. One k-point can split bonds that should be equal, by as much as 6% for a soft centre in a narrow gap, and so a splitting of that size doesn't show a real distortion. A guest's move off its site may be false too. Orbitals are Kohn–Sham ones at the supercell's one k-point, which misses the band edges, and count from that functional's own valence-band top with no correction for the cell's charge, so they aren't transition levels. The nearest atoms needn't all be bonded.", "host_band_edges_on_r²SCAN's_structure_with_the_mean_potentials_aligned": {"r²SCAN": {"valence_band_top_eV": 0.0, "conduction_band_bottom_eV": 1.89}, "HSE06": {"valence_band_top_eV": -0.26, "conduction_band_bottom_eV": 2.03}}, "host_static_permittivity_in_r²SCAN_principal_values": [10.9, 10.9, 10.9], "r²SCAN": {"moments_and_shares": "within VASP's atomic spheres", "nearest_atoms_of_the_replaced_atom_Å": {"P": [2.36, 2.36, 2.36, 2.36]}, "by_charge": {"-1": {"nearest_atoms_Å": {"P": [2.21, 2.21, 2.21, 2.21]}, "guest_off_its_site_Å": 0.01, "largest_move_of_a_host_atom_Å": 0.16, "the_cell's_moment_μB": 0, "highest_filled_orbital": {"eV": -0.49, "percent_on_the_guest": 2}, "lowest_empty_orbital": {"eV": 2.17, "percent_on_the_guest": 1}}}}, "HSE06": {"moments_and_shares": "Hirshfeld's and Voronoi's, in our DFT code", "nearest_atoms_of_the_replaced_atom_Å": {"P": [2.36, 2.36, 2.36, 2.36]}, "by_charge": {"-1": {"no_atom_moved_in_this_functional": true, "nearest_atoms_Å": {"P": [2.21, 2.21, 2.21, 2.21]}, "guest_off_its_site_Å": 0.01, "largest_move_of_a_host_atom_Å": 0.16, "the_cell's_moment_μB": 0, "highest_filled_orbital": {"eV": -0.52, "percent_on_the_guest": 2}, "lowest_empty_orbital": {"eV": 2.6, "percent_on_the_guest": 1}}}}, "DD-RSH-CAM": {"moments_and_shares": "Hirshfeld's and Voronoi's, in our DFT code", "nearest_atoms_of_the_replaced_atom_Å": {"P": [2.37, 2.37, 2.37, 2.37]}, "by_charge": {"-1": {"nearest_atoms_Å": {"P": [2.21, 2.21, 2.21, 2.21]}, "guest_off_its_site_Å": 0.0, "largest_move_of_a_host_atom_Å": 0.16, "the_cell's_moment_μB": 0, "highest_filled_orbital": {"eV": -0.5, "percent_on_the_guest": 2}, "lowest_empty_orbital": {"eV": 2.72, "percent_on_the_guest": 1}}}}}, "structure": {"host": {"relaxed_in": "r²SCAN", "relaxed_by": "our DFT code", "cell": {"a": 5.459}, "sites": [["Ga", "3c", 0, 0.5, 0.5], ["Al", "1a", 0, 0, 0], ["P", "4e", 0.25, 0.25, 0.25]], "starting_structure": "an ordered model of a disordered alloy, made by putting other elements into a structure from the Materials Project or the Crystallography Open Database and relaxing it with the learned potential PET-OMat"}, "defect_in_r²SCAN": {"supercell_vectors_Å": [[-5.459, -5.459, 5.459], [-5.459, 5.459, 5.459], [-5.459, 0.0, -10.919]], "the_16_nearest_atoms_from_the_guest_by_charge_Å": {"-1": [["P", 1.27, 1.28, 1.28], ["P", -1.27, 1.28, -1.28], ["P", 1.27, -1.28, -1.28], ["P", -1.27, -1.28, 1.28], ["Ga", 2.69, 2.68, 0.02], ["Ga", -2.69, 2.68, -0.02], ["Ga", 2.68, 0.02, 2.69], ["Ga", -2.68, 0.02, -2.69], ["Al", -0.01, 2.69, -2.69], ["Al", 0.01, 2.69, 2.69], ["Ga", 2.69, -2.7, -0.03], ["Ga", -2.69, -2.7, 0.03], ["Ga", -2.69, -0.03, 2.7], ["Ga", 2.69, -0.03, -2.7], ["Al", 0.02, -2.7, -2.69], ["Al", -0.02, -2.7, 2.7]]}}}, "notes": {"on all the methods": ["Charges from +1 to −1 were calculated, in a supercell of 48 atoms whose images lie 9.5 Å apart. There, at one mean-value k-point, away from Γ, VASP relaxed 14 defect structures with PBEsol, and then, with r²SCAN, the best at each charge that the defect held. A relaxation stops, often at its first step in the second functional, once it is predicted to gain under 4 meV more in the first or 8 meV in the second (16 after its first step), and that gain is counted. One that runs out of steps may have up to 50 meV left. The size correction (after Kumagai and Oba) uses a static permittivity of 10.9. Of the structures in PBEsol, 4 began from random distortions, at a charge of −1. Where PBEsol left other forms near the best there, the lowest few were relaxed in r²SCAN too. That stage found no clearly lower state that is counted.", "Only the nearest neighbours are listed, so longer bonds may be left out.", "Every value leaves out spin–orbit coupling, which in r²SCAN narrows the host's gap by 0.02 eV (1%).", "The host was relaxed with its symmetry kept. On a coarser k-mesh that both codes took, VASP's gap with the supercell's PAW files differs from our DFT code's in HSE06 by +0.000 eV (+0.0%), and in DD-RSH-CAM by +0.007 eV (+0.3%).", "DD-RSH-CAM's share of exact exchange comes from the electronic permittivity in r²SCAN, and wasn't made self-consistent. Fitted to the screening in the random-phase approximation on r²SCAN's bands, its inverse range is 1.25 Å⁻¹.", "The search can still miss a lower structure. In 91 settled defects of a random sample, twelve further random starting structures at each charge that they held lowered the least energy at some Fermi level by over 0.1 eV in 11, in r²SCAN's first supercell. The median of those falls was 0.4 eV (17% of the gap), and the largest 1.9 eV. Counting unstable charges too, 27 of 424 states fell by over 0.1 eV. This record's values include no such further random structures.", "To scale any error here, 0.1 eV is 4.4% of this crystal's gap in HSE06. The tests and other runs of ours that the methods' notes cite mostly used earlier builds of the programs."], "on r²SCAN": ["Aligned by the mean electrostatic potential, HSE06's valence-band top lies 0.26 eV below r²SCAN's, and its conduction-band bottom 0.14 eV above r²SCAN's, whose gap is 1.89 eV with the supercell's settings. Unless it is said below, a deep level stays put while those edges move, so its depth changes by that edge's shift.", "With r²SCAN, VASP also relaxed the states that are stable or nearly so in a larger supercell, of 96 atoms whose images lie 13.4 Å apart, and corrected them likewise. That changed their energies by −0.01 eV at −1. The results include those changes, while the structures are the first cell's. Any other charge takes the change of the nearest one that was repeated. Counting from the valence-band top, the first cell alone gave (0/−1) shallow, about 0.076 eV from the valence-band top by a hydrogen-like model.", "The level (0/−1) is shallow: no deeper state of its hole was found by a search that began in PBEsol, and a hydrogen-like model with a calculated band mass of 0.67 free-electron masses binds it by roughly 0.076 eV.", "At a charge of −1, it has 4 P at 2.21 Å, where Ga had 4 P at 2.36 Å.", "These energies put the crystal 3 meV per atom above its competing phases of other formulas, which is within the functional's error, so it is taken as level with them, which narrows the chemical potentials' range or fixes them.", "With the Fermi level at the valence-band top, the formation energy is 1.93 eV at a charge of +1. By these runs that charge is never stable, and in a larger cell the defect may not keep it.", "With the Fermi level less than 1.16 eV below the conduction-band bottom its energy is below zero, so it would form until it had pushed the Fermi level back.", "The chemical potentials rest on energies at 0 K in r²SCAN, by our DFT code, of the elements, the host and any competing phases, each relaxed within its symmetry and searched for lower magnetic states in small cells. Those phases were picked from lists of known and predicted crystals by earlier calculations and learned potentials' estimates, so one may have been missed. Unmeasured cells that seem to be only the host with a little of the guest weren't counted."], "on HSE06": ["Our DFT code then relaxed the perfect cell and three of the defect's structures in HSE06, on the same lattice. The perfect cell's atoms hardly moved. The valence-band top and the gap of 2.29 eV are HSE06's by our DFT code for the crystal's own cell, whose atoms were relaxed likewise, but on a k-mesh and with its symmetry kept. That hardly changed the gap.", "At each structure's end our DFT code searched for a lower electronic state, with the net spin free. The atoms were held in that search, so it can miss a state that is lower only once they have moved. For the states that count it found none more than 0.03 eV lower.", "With r²SCAN, VASP also relaxed the states that are stable or nearly so in a larger supercell, of 96 atoms whose images lie 13.4 Å apart, and corrected them likewise. That changed their energies by −0.01 eV at −1. HSE06 wasn't run in that cell, and its energies at those charges are given the same changes. Any other charge takes the change of the nearest one that was repeated.", "As the Fermi level rises through the gap, the defect's charge goes from 0 to −1. (0/−1) is shallow: no deeper state of its hole was found, and a hydrogen-like model with a calculated band mass of 0.67 free-electron masses binds it by roughly 0.076 eV. No positive state was found to be stable in the gap (though the crossing (+1/−1) lies only 0.36 eV inside the valence band).", "Counting from the valence-band top, the study from r²SCAN's energies, in the same gap, has (0/−1) shallow, about 0.076 eV from the valence-band top by a hydrogen-like model.", "At a charge of −1, it has 4 P at 2.21 Å, where Ga had 4 P at 2.36 Å.", "At a charge of +1 it can rearrange, but the best such structure that was found misses being stable by 0.80 eV where it comes nearest: it has 4 P at 2.12 to 2.18 Å, where Ga had 4 P at 2.36 Å, and lies 0.3 Å off the site, and 2 P atoms have moved 0.8 Å off their sites, and two P have formed a bond of 2.30 Å.", "In HSE06 some of the charge is in a band at a charge of 0, so that state is left out.", "The defect's own relaxation in HSE06 gained 0.01 eV at +1 and 0.00 eV at −1.", "These further numbers aren't settled. A state at a charge of 0 isn't counted, since some of the charge is in a band. If it is counted, then by HSE06's own states, at +1, 0 and −1, (0/−1) lies 0.28 eV inside the valence band. The energy of so spread a hole depends on the cell. At its one k-point, the perfect crystal's highest filled level lies 0.65 eV below the valence-band top, and the hole gains up to 0.13 eV by exchange with itself.", "A shallow level's depth isn't the hybrid's own, since the model takes the mass and permittivity that the study in r²SCAN used."], "on DD-RSH-CAM": ["Our DFT code then relaxed the perfect cell and three of the defect's structures in DD-RSH-CAM, on the same lattice. The perfect cell's atoms moved by up to 0.01 Å, which gained 0.01 eV, and the defect's structures were given the same moves beforehand. The valence-band top and the gap of 2.38 eV are DD-RSH-CAM's by our DFT code for the crystal's own cell, whose atoms were relaxed likewise, but on a k-mesh and with its symmetry kept. That widened the gap by 0.01 eV. DD-RSH-CAM's share of exact exchange falls from 100% at short range to 11% at long range, which is the inverse of the crystal's electronic permittivity, and is half way between at 0.4 Å.", "At each structure's end our DFT code searched for a lower electronic state, with the net spin free. The atoms were held in that search, so it can miss a state that is lower only once they have moved. For the states that count it found none more than 0.03 eV lower.", "With r²SCAN, VASP also relaxed the states that are stable or nearly so in a larger supercell, of 96 atoms whose images lie 13.4 Å apart, and corrected them likewise. That changed their energies by −0.01 eV at −1. DD-RSH-CAM wasn't run in that cell, and its energies at those charges are given the same changes. Any other charge takes the change of the nearest one that was repeated.", "As the Fermi level rises through the gap, the defect's charge goes from 0 to −1. (0/−1) is shallow: no deeper state of its hole was found, and a hydrogen-like model with a calculated band mass of 0.67 free-electron masses binds it by roughly 0.076 eV. No positive state was found to be stable in the gap (though the crossing (+1/−1) lies only 0.31 eV inside the valence band).", "Counting from the valence-band top, the study from r²SCAN's energies, in HSE06's gap of 2.3 eV, has (0/−1) shallow, about 0.076 eV from the valence-band top by a hydrogen-like model.", "At a charge of −1, it has 4 P at 2.21 Å, where Ga had 4 P at 2.37 Å.", "At a charge of +1 it can rearrange, but the best such structure that was found misses being stable by 0.69 eV where it comes nearest: it has 4 P at 2.12 to 2.18 Å, where Ga had 4 P at 2.37 Å, and lies 0.3 Å off the site, and 2 P atoms have moved 0.8 Å off their sites, and two P have formed a bond of 2.30 Å.", "In DD-RSH-CAM some of the charge is in a band at a charge of 0, so that state is left out.", "The defect's own relaxation in DD-RSH-CAM gained 0.01 eV at +1 and 0.01 eV at −1.", "These further numbers aren't settled. A state at a charge of 0 isn't counted, since some of the charge is in a band. If it is counted, then by DD-RSH-CAM's own states, at +1, 0 and −1, (0/−1) lies 0.16 eV inside the valence band. The energy of so spread a hole depends on the cell. At its one k-point, the perfect crystal's highest filled level lies 0.63 eV below the valence-band top, and the hole gains up to 0.21 eV by exchange with itself.", "A shallow level's depth isn't the hybrid's own, since the model takes the mass and permittivity that the study in r²SCAN used."]}, "run_times": ["HSE06 single point, with a search for lower states, in our DFT code (48 atoms): 96 s on 8 vCPUs (AMD EPYC).", "HSE06 relaxation, with a search for lower states, in our DFT code, 4 runs (48 atoms): 35 to 296 s each on 8 vCPUs (AMD EPYC, Intel Xeon).", "HSE06 band edges of the host in our DFT code (8 atoms): 6 s on 16 vCPUs (AMD EPYC).", "HSE06 relaxation of the host's own cell in our DFT code (8 atoms): 9 s on 8 vCPUs (AMD EPYC).", "HSE06 band edges of the host in our DFT code (8 atoms): 7 s on 8 vCPUs (AMD EPYC).", "DD-RSH-CAM single point, with a search for lower states, in our DFT code (48 atoms): 88 s on 8 vCPUs (AMD EPYC).", "DD-RSH-CAM relaxation, with a search for lower states, in our DFT code, 4 runs (48 atoms): 55 to 638 s each on 8 vCPUs (AMD EPYC, Intel Xeon).", "DD-RSH-CAM band edges of the host in our DFT code (8 atoms): 7 s on 16 vCPUs (AMD EPYC).", "DD-RSH-CAM relaxation of the host's own cell in our DFT code (8 atoms): 35 s on 8 vCPUs (Intel Xeon).", "DD-RSH-CAM band edges of the host in our DFT code (8 atoms): 15 s on 8 vCPUs (AMD EPYC).", "HSE06 single point of a reference in our DFT code, 2 runs (2 to 4 atoms): 12 to 23 s each on 8 vCPUs (AMD EPYC).", "r²SCAN single point, with a search for lower states, in our DFT code, 2 runs (48 atoms): 32 to 35 s each on 8 vCPUs (AMD EPYC, Intel Xeon).", "r²SCAN single point of a reference in our DFT code, 2 runs (2 to 4 atoms): 3 to 6 s each on 8 vCPUs (AMD EPYC)."]}